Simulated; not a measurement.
{"formula": "MnTcO4Cl", "space_group": "C2/m", "property": "effective masses", "method": {"name": "r²SCAN+U without spin–orbit coupling or phonons, as the bare bands' conductivity masses, averaged over each edge's carriers at 300 K", "program": "The DFT code and BoltzTraP2 26.3.1"}, "notes": ["A carrier's mass is the harmonic mean over directions.", "The distance to the next band is the least at one k-point, among the states within 0.1 eV of the edge.", "The masses are averaged over magnetic domains.", "The moments are held in their order, which a real crystal may have lost at 300 K. Another order, even of nearly the same energy, can halve or double a heavy mass.", "These masses can depend strongly on the U, and with the same U two codes differed by a quarter in one of our tests. Real carriers in such a crystal may hop as small polarons, which are left out.", "The remaining notes are on the crystal's structure and ground state.", "In our tests on oxides of divalent Mn or Ni, the gap in r²SCAN with a U was mostly too narrow, by up to 1.8 eV.", "r²SCAN+U can choose the wrong magnetic order, or give one to a crystal that really has none."], "caution": "Some of these results are doubtful; see the notes after them.", "values": {"electron_mass_mₑ": 8.6, "electron_masses_by_direction_mₑ": {"at 2° from the normal to the bc plane": 6.1, "along b": 8.5, "at 2° from c": 15}, "electron_density_of_states_mass_mₑ": 6.4, "effective_density_of_conduction_states_at_300_K_per_cm3": 4e+20, "distance_to_the_next_conduction_band_of_its_spin_eV": 0.02, "hole_mass_mₑ": 8.5, "hole_masses_by_direction_mₑ": {"at 5° from [101]": 4.9, "at 3° from [10−1]": 9.2, "along b": 24}, "hole_density_of_states_mass_mₑ": 7.6, "effective_density_of_valence_states_at_300_K_per_cm3": 5.2e+20, "distance_to_the_next_valence_band_of_its_spin_eV": 0.03}, "structure": {"cell": {"a": 9.04, "b": 7.058, "c": 9.41, "beta": 120.01}, "sites": [["Mn", "4i", 0.1633, 0, 0.2033], ["Tc", "4i", 0.3623, 0, 0.6657], ["O", "4i", 0.2105, 0, 0.4607], ["O", "4i", 0.4389, 0, 0.3163], ["O", "8j", 0.1631, 0.3025, 0.243], ["Cl", "4i", 0.1482, 0, 0.9361]], "relaxed_in": "r²SCAN+U (U = 1.7 eV on Mn)", "starting_structure": "a calculated one from the Alexandria database"}, "ground_state": {"method": "r²SCAN+U", "program": "dft", "energy_above_hull_meV_per_atom": 9, "magnetic_order": "antiferromagnetic"}, "notes_on_the_results": {"notes": ["The magnetic cell is twice as large as the crystal's primitive cell. That folds the bands, so the next band can be the same one, brought from another wavevector."], "on_the_method": {"known_error": "We have no test on magnets or on bands as narrow as its electrons' and holes', whose masses depend strongly on the functional and the U, and whose real carriers often hop as small polarons."}}, "run_times": {"this_property": ["r²SCAN+U single point with band energies, 4 runs (28 atoms, 96 k-points, spin-polarised): from 31 s (bands at 61 k-points) to 5.0 min (bands at 299 k-points) on 16 vCPUs, summing to 14 min.", "BoltzTraP2, band interpolation and Boltzmann transport (28 atoms, 20 bands, 320 irreducible k-points): 6 s on 4 vCPUs (Intel Xeon).", "Together these used 3.7 vCPU-hours."]}}